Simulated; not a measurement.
{"formula": "BaNiF4", "space_group": "Cmc2_1", "property": "lattice thermal conductivity", "of": {"temperature_K": 600}, "method": {"name": "the phonons' Boltzmann equation with three-phonon, four-phonon and isotope scattering but none by spins, and wave-like tunnelling between branches, on forces from r²SCAN+U", "program": "The DFT code, phono3py 4.13 and FourPhonon 1.3, with our own scripts for the force constants", "known_error": "In our tests near 300 K, some in PBEsol, crystals that were too anharmonic for this method or had imaginary modes came out at 0.3 to 4 times the measured value."}, "notes": ["An element's sites are numbered in the order in which the structure lists them.", "Wavevectors q are in the reciprocal axes of the conventional cell.", "The remaining notes are on the crystal's structure and ground state.", "In our tests on five chlorides and bromides, the gap in r²SCAN with a U was up to 1.5 eV too narrow. We have tested no fluoride, whose gap may be several eV too narrow.", "r²SCAN+U can choose the wrong magnetic order, or give one to a crystal that really has none."], "caution": "Some of these results are doubtful; see the notes after them.", "structure": {"cell": {"a": 4.171, "b": 14.468, "c": 5.801}, "sites": [["Ba", "4a", 0, 0.1453, 0], ["Ni", "4a", 0, 0.4117, 0.0376], ["F", "4a", 0, 0.0803, 0.542], ["F", "4a", 0, 0.3014, 0.2375], ["F", "4a", 0, 0.3318, 0.7663], ["F", "4a", 0, 0.4739, 0.3517]], "relaxed_in": "r²SCAN+U (U = 2.4 eV on Ni)", "starting_structure": "a measured one from the Crystallography Open Database"}, "values": {"conductivity_W_per_m_K": null}, "ground_state": {"method": "r²SCAN+U", "program": "dft", "energy_above_hull_meV_per_atom": 2, "magnetic_order": "antiferromagnetic"}, "notes_on_the_results": {"notes": ["The conductivity isn't settled, since in displacements as large as thermal motion's at 600 K the cubic forces are 31.1% of the harmonic ones, and we trust force constants of the lattice at rest only up to 30%. The fitted force constants give no imaginary phonon.", "Its phonons' widths are on average 15.5% of their frequencies, counting none as over 100%, where we trust this perturbation theory only up to 8%. The solution itself came to 0.96 W/(m K), as a mean over directions. That and the figures below may be far off, and count as no values. In our tests, crystals that were too anharmonic mostly came out at 0.4 to 0.9 times their measured conductivities, but CuI at 4 times. The force constants were fitted to the forces in 58 randomly displaced supercells, with Born charges found by perturbation theory with PBEsol+U, on the crystal as relaxed in that, with a U of 6.2 eV on Ni.", "By direction, the solution came to 1.12 W/(m K) along a, 0.81 along b and 0.96 along c.", "The forces are those of the antiferromagnetic state that was calculated, at 0 K. Its spins then have less symmetry than the crystal, so the fit averages the force constants over their domains, and misses the harmonic forces by 0.2%. Heat that the spins carry is left out, and so is their scattering of phonons. That scattering would lower the lattice's part, above all where the spins are disordered. In our test at 300 K, MnF₂, MnO and MnTe, and NiO and Fe₂O₃ with a U, came out at 0.7 to 1.4 times their measured conductivities, but Cr₂O₃ at 3.4 times.", "The heat capacity is 2.75 MJ/(m³ K). In displacements as large as classical thermal motion's, the cubic forces are 31% of the harmonic ones. The strongest bonds set that figure, which says little of a loosely held atom. Over all the modes, most of which carry little heat, the phonons' widths are on average 15.5% of their frequencies. Four-phonon collisions make 27% of the scattering of those that carry the heat.", "Half of the heat is carried by phonons below 40 cm⁻¹, and nine tenths below 224, in a spectrum that reaches 521. Half is carried by free paths of over 6.9 nm, in modes that hold 0.34% of the heat capacity. Half is carried by phonons that are faster than 2.3 km/s, and half by those that live longer than 2.7 ps. These medians follow whichever modes still carry the heat, so more scattering can raise them.", "By frequency, in steps of 50 cm⁻¹ from zero, the shares of the heat are 59, 16, 8, 6, 3, 2 and 1%, with 5% above 350. By branch, counted from the lowest at each wavevector, the first 6 carry 10, 47, 11, 3, 2 and 2%, and the other 30 together 25%.", "These are the 8 modes with the largest shares of the heat on this mesh of 702 wavevectors, each with its number of equivalent wavevectors, its frequency, speed and lifetime, and their joint share: branch 2 at q = (0, 0, 1/9), ×2, 19 cm⁻¹, 2.9 km/s, 36 ps, 7.3%; branch 2 at q = (1/13, 0, 0), ×2, 18 cm⁻¹, 2.9 km/s, 36 ps, 7.0%; branch 2 at q = (0, 1/3, 1/9), ×4, 26 cm⁻¹, 2.6 km/s, 14 ps, 4.6%; branch 2 at q = (0, 1/3, 0), ×2, 18 cm⁻¹, 2.4 km/s, 26 ps, 4.6%; branch 1 at q = (1/13, 0, 0), ×2, 15 cm⁻¹, 2.3 km/s, 22 ps, 2.7%; branch 3 at q = (1/13, 1/3, 0), ×4, 43 cm⁻¹, 4.3 km/s, 2.6 ps, 2.3%; branch 2 at q = (1/13, 1/3, 1/9), ×8, 29 cm⁻¹, 2.5 km/s, 4.4 ps, 2.2%; branch 2 at q = (1/13, 0, 1/9), ×4, 20 cm⁻¹, 2.2 km/s, 9.6 ps, 2.0%. The modes nearest Γ also stand for the longer waves that the mesh misses, so their shares, and those of the lowest frequencies, depend on the mesh. The four-phonon rates are sampled at random, so the lifetime and share of a mode that is scattered mostly that way can be far off.", "It would be 28% higher without four-phonon scattering, the same with one isotope of each element, and the same by relaxation times, which treat every collision as resisting the flow. Tunnelling between modes gives 50% of it, or 0.48 W/(m K), which is left out of the shares of the heat above. Our own correction for the longest sound waves, which phono3py's mesh samples poorly, gives 8% of the conductivity. In grains of 100 nm, whose walls scatter every phonon, it is 0.88 W/(m K), or 92% as much. Of the heat in those grains, tunnelling aside, half is carried below 45 cm⁻¹ and nine tenths below 246, and the lowest three branches carry 62%. With the bulk crystal's tunnelling, the conductivity within such a grain is 1.02 W/(m K) along a, 0.75 along b and 0.87 along c. Tunnelling isn't calculated again for the mean values without four-phonon scattering, with one isotope of each element and in grains, but is held at 0.48 W/(m K).", "By the fitted force constants, the lowest optical mode at Γ is 54 cm⁻¹, with 61% of its kinetic energy on Ba and 29% on F (13% on F3); and the lowest mode of the waves that double the cell, at q = (1/2, 1/2, 1/2), is 27 cm⁻¹, with 77% of its kinetic energy on Ba and 22% on F (12% on F1). Under 40 cm⁻¹ the fit can be off by tens of cm⁻¹, and can hide a weak instability.", "At 600 K its phonons are strongly damped. Heat then also shifts their frequencies, which is left out, and can change the value by a third or more.", "A separate calculation of its harmonic spectrum, by frozen waves, found no imaginary mode at its own wavevectors."]}, "run_times": {"this_property": ["Drawing of randomly displaced supercells: 2 s on 4 vCPUs (Intel Xeon).", "r²SCAN+U single point, 62 runs (spin-polarised): from 20 s (72 atoms, 4 k-points) to 2.2 min (120 atoms, 4 k-points) on 16 vCPUs, summing to 45 min.", "PBEsol+U single point (24 atoms, 24 k-points, spin-polarised): 18 s on 4 vCPUs (AMD EPYC).", "PBEsol+U single point (24 atoms, 120 k-points, spin-polarised): 31 s on 16 vCPUs (Intel Xeon).", "PBEsol+U relaxation (24 atoms, 24 k-points, spin-polarised, 5 steps): 10 s on 16 vCPUs (Intel Xeon).", "PBEsol+U single point with band energies, 2 runs (24 atoms, 120 k-points, spin-polarised): 31 s (bands at 21 k-points) and 41 s (bands at 84 k-points) on 16 vCPUs (AMD EPYC).", "PBEsol+U DFPT permittivity and Born charges with their ground state (24 atoms, 24 k-points, spin-polarised): 7.3 min on 16 vCPUs (Intel Xeon).", "phono3py and FourPhonon, phonon Boltzmann transport with three-phonon scattering and randomly sampled four-phonon processes, after a fit of force constants to given forces (12 atoms, 702 three-phonon q-points): 4.4 min on 16 vCPUs (Intel Xeon).", "Together these used 16 vCPU-hours."]}}